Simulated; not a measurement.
{"formula": "RaOs2F12", "space_group": "P-1", "property": "one free layer's structure and bands, and the energy to peel it off the crystal", "method": {"name": "r²SCAN+rVV10, with HSE06 for the gap that is marked so", "program": "dft", "known_error": "Layers with moments or a Hubbard U are all but untested against measurement, and in our tests of r²SCAN+rVV10 on others its exfoliation energies lay within the wide scatter of measurements for three crystals and 35% under the one measurement for a fourth, the gaps of 11 monolayers were on average a fifth narrower than tunnelling spectra give on a substrate (which itself narrows them), and the ionisation energies of three dichalcogenides were within 0.15 eV of the usual values on a substrate, so that with the narrow gaps their affinities came out 0.4 to 0.6 eV too large, while wide-gap BN's ionisation energy was 1.5 eV too small. Those tests were all without HSE06."}, "notes": ["The gap is called direct or indirect in the zone of the layer's magnetic cell.", "The layer's other figures leave out spin–orbit coupling.", "The free layer keeps the order of spins that it has within the crystal, and no other was tried.", "The shortest contact between the crystal's layers is F–F.", "The layer was relaxed with about 14 Å of vacuum between its images, keeping its symmetry, and wasn't tested for distortions or unstable vibrations. Its cell is converged to about 0.3% by its stress, with any steps made between relaxations in fixed cells.", "The space group and the ground state are the bulk crystal's, as are the sizes of the errors in the later notes, though their warnings about the method hold for the layer too.", "The remaining notes are on the crystal's structure and ground state.", "Nearly all the compounds of Ra from which the hull is built are copies of like elements' compounds, so a missing competing phase is likelier than usual.", "Without a U, the gap in r²SCAN+rVV10 of a compound with moments on an open d shell can be several times too narrow.", "With spin–orbit coupling a gap in r²SCAN+rVV10 is usually too narrow, so it needn't be nearer the real one than the gap without.", "The magnetic orders were compared without spin–orbit coupling, which is strong on Os, and can change which is lowest.", "r²SCAN+rVV10 can choose the wrong magnetic order, or give one to a crystal that really has none."], "caution": "Some of these results are doubtful; see the notes after them.", "values": {"exfoliation_energy_meV_per_Å2": 16.8, "exfoliation_energy_meV_per_atom": 28, "layer_band_gap_eV": 2.22, "layer_gap_is_direct": null, "layer_least_direct_gap_eV": 2.22, "layer_least_direct_gap_at": "Γ", "layer_band_gap_hse06_eV": 3.77, "layer_band_gap_with_spin_orbit_eV": 1.84, "layer_ionisation_energy_eV": 8.68, "layer_electron_affinity_eV": 6.46, "layer_magnetic_order": "antiferromagnetic", "layer_thickness_between_outermost_nuclei_Å": 7.87, "layer_strain_when_freed_percent": {"least": -0.4, "greatest": 0.1}, "layer_spacing_in_the_crystal_Å": 8.65, "shortest_contact_between_layers_Å": 2.77}, "structure": {"free_layer": {"layer_group_in_its_standard_setting": "p-1", "cell": {"a": 6.591, "b": 7.437, "gamma": 89.94}, "columns": ["element", "x", "y", "height_Å", "moment_within_its_sphere_μB"], "atoms": [["Ra", 0.25, 0.25, 0.0, 0.0], ["Ra", 0.75, 0.75, 0.0, 0.0], ["Os", 0.1769, 0.7479, -2.434, 1.33], ["Os", 0.6769, 0.2479, -2.434, -1.33], ["Os", 0.3231, 0.7521, 2.434, -1.33], ["Os", 0.8231, 0.2521, 2.434, 1.33], ["F", 0.1886, 0.8905, -3.933, 0.18], ["F", 0.6886, 0.3905, -3.933, -0.18], ["F", 0.2637, 0.5463, -3.348, 0.17], ["F", 0.7637, 0.0463, -3.348, -0.17], ["F", 0.4006, 0.1913, -2.685, -0.12], ["F", 0.9006, 0.6913, -2.685, 0.12], ["F", 0.4476, 0.807, -1.96, 0.11], ["F", 0.9476, 0.307, -1.96, -0.11], ["F", 0.0795, 0.9462, -1.343, 0.07], ["F", 0.5795, 0.4462, -1.343, -0.07], ["F", 0.1535, 0.6064, -0.804, 0.07], ["F", 0.6535, 0.1064, -0.804, -0.07], ["F", 0.3465, 0.8936, 0.804, -0.07], ["F", 0.8465, 0.3936, 0.804, 0.07], ["F", 0.4205, 0.5538, 1.343, -0.07], ["F", 0.9205, 0.0538, 1.343, 0.07], ["F", 0.0524, 0.693, 1.96, -0.11], ["F", 0.5524, 0.193, 1.96, 0.11], ["F", 0.0994, 0.3087, 2.685, 0.12], ["F", 0.5994, 0.8087, 2.685, -0.12], ["F", 0.2363, 0.9537, 3.348, -0.17], ["F", 0.7363, 0.4537, 3.348, 0.17], ["F", 0.3114, 0.6095, 3.933, -0.18], ["F", 0.8114, 0.1095, 3.933, 0.18]], "relaxed_in": "r²SCAN+rVV10"}, "bulk_crystal": {"cell": {"a": 4.975, "b": 4.976, "c": 8.872, "alpha": 92.98, "beta": 102.15, "gamma": 96.65}, "sites": [["Ra", "1a", 0, 0, 0], ["Os", "2i", 0.314, 0.394, 0.7205], ["F", "2i", 0.0305, 0.8262, 0.3082], ["F", "2i", 0.1595, 0.675, 0.621], ["F", "2i", 0.2265, 0.5346, 0.9106], ["F", "2i", 0.3338, 0.3918, 0.2245], ["F", "2i", 0.3953, 0.2421, 0.5446], ["F", "2i", 0.464, 0.112, 0.8432]], "relaxed_in": "r²SCAN+rVV10", "starting_structure": "a guess, made by putting other elements into another crystal's structure, with its cell estimated from like compounds, by learned potentials and a fit to DFT's volumes"}}, "ground_state": {"method": "r²SCAN+rVV10", "program": "dft", "energy_above_hull_meV_per_atom": 0, "magnetic_order": "antiferromagnetic"}, "notes_on_the_results": {"notes": ["The layer's gap comes out indirect, with its valence top at S and its conduction bottom at Γ, but by under 0.1 eV, too little for the method to settle.", "In HSE06, by the DFT code, at the same positions and without spin–orbit coupling, the layer's gap is 3.77 eV. The crystal's gap in HSE06 is 3.68 eV.", "In the DFT code's r²SCAN+rVV10, the layer's gap is 1.84 eV with spin–orbit coupling and 2.22 eV without. The edges weren't searched for, so the gap with it may be narrower. The run with the coupling was started with the spins along the layer's normal.", "The cell given is the layer's magnetic one, with 2 times the area of its chemical cell.", "The remaining notes are on the crystal's structure and ground state.", "The crystal's relaxation moved far from the starting structure.", "The crystal's relaxation began in space group P1 with 15 atoms in the primitive cell, and ended within 0.03 Å of the higher symmetry of space group P-1.", "The ground state's band edges weren't searched for again with spin–orbit coupling, so its gap with that may be too wide."]}, "run_times": {"this_property": ["r²SCAN+rVV10 single point, 5 runs (30 atoms, spin-polarised): from 47 s (48 k-points) to 1.9 min (12 k-points, cell with vacuum) on 16 vCPUs (Intel Xeon), summing to 6.7 min.", "r²SCAN+rVV10 relaxation in a fixed cell, 5 runs (30 atoms, 12 k-points, spin-polarised, cell with vacuum): from 2.0 min (4 steps) to 6.5 min (6 steps) on 16 vCPUs, summing to 25 min.", "r²SCAN+rVV10 single point with band energies, 5 runs (30 atoms, spin-polarised, cell with vacuum): from 74 s (12 k-points, bands at 49 k-points) to 3.1 min (12 k-points, bands at 46 k-points) on 16 vCPUs, summing to 11 min.", "HSE06 single point with band energies, 2 runs (30 atoms, bands at 3 k-points, spin-polarised): 32 s (12 k-points) and 2.3 min (9 k-points, cell with vacuum) on 32 vCPUs.", "r²SCAN+rVV10+SOC single point with band energies (30 atoms, 9 k-points, bands at 13 k-points, cell with vacuum): 7.1 min on 16 vCPUs (Intel Xeon).", "Together these used 15 vCPU-hours."]}}